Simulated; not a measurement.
{"formula": "MnZn2Ga", "space_group": "I4/mmm", "property": "magnetic ground state among collinear orders", "method": {"name": "r²SCAN", "program": "dft", "known_error": "On metals of V to Ni other than oxides and halides in our tests, it told rightly whether a magnet has a net moment or is an antiferromagnet in 82 of 96, made strong magnets' net moments 14% too large on average, and gave moments to 13 of 22 that have no magnetic order. Its competing phases and elements may have used any of our builds. Put on one zero, their energies agreed within 0.13 meV per atom in nine of ten, but about one magnetic run in fifty ended in another state."}, "notes": ["The moments are spins alone, and a site's is that within a sphere whose radius is about 0.4 of its atom's shortest bond.", "Plain r²SCAN's moments in the antiferromagnetic metals that we tested were about right where the measured ones are large, but 1 to 2 μB too high where those are about 2 μB or less. Plain r²SCAN also gives moments, small or large, to many metals that have no magnetic order."], "caution": "Some of these results are doubtful; see the notes after them.", "structure": {"cell": {"a": 3.736, "c": 8.211}, "sites": [["Mn", "2a", 0, 0, 0], ["Zn", "4d", 0, 0.5, 0.25], ["Ga", "2b", 0, 0, 0.5]], "relaxed_in": "r²SCAN", "starting_structure": "a calculated one from the Alexandria database"}, "values": {"magnetic_order": "antiferromagnetic", "kind_of_order_is_decided_in_this_method": true, "net_moment_μB_per_formula_unit": 0.0, "site_moments_μB": {"Mn": [3.53, -3.53], "Ga": [0.11, -0.11]}, "list_of_orders": [{"order": "the ground state's order (spins opposed in none of the Mn–Mn pairs at 3.73 Å and all at 4.87 Å)", "energy_meV_per_magnetic_atom": -143}, {"order": "spins opposed in half of the Mn–Mn pairs at 3.73 Å and 1/4 at 4.87 Å", "energy_meV_per_magnetic_atom": -76}, {"order": "spins opposed in all of the Mn–Mn pairs at 3.73 Å and half at 4.87 Å", "energy_meV_per_magnetic_atom": -52}, {"order": "spins opposed in half of the Mn–Mn pairs at 3.73 Å and 3/4 at 4.87 Å", "energy_meV_per_magnetic_atom": -40}, {"order": "parallel spins", "energy_meV_per_magnetic_atom": 0}]}, "ground_state": {"method": "r²SCAN", "program": "dft", "energy_above_hull_meV_per_atom": 42}, "notes_on_the_results": {"notes": ["By their coarse meshes of k-points, the list's energies can be several meV off.", "The crystal lies 42 meV per atom above another structure of this formula, one from Alexandria in space group P4/mmm.", "Spins are parallel out to 3.74 Å, and opposed in all of the Mn–Mn pairs at 4.88 Å and in none at 5.28 Å. The spins form alternating (001) layers, 4.1 Å apart.", "This is the lowest state found from six collinear starts. The list's distances and energies, per Mn, are from rougher runs with fewer k-points, on the structure relaxed from parallel spins. With the two compared states relaxed and with the full k-points, this state lies 138 meV per Mn below parallel spins. The list leaves out further states, from −12.2 up."]}}